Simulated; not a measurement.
{"material": "amorphous Ge₄₁Te₅₉", "family": "selector and phase-change alloys", "design": {"base": "Te", "second": "Ge", "second_percent": 41, "third": null, "third_percent": 0, "fourth": null, "fourth_percent": 0}, "nominal_atomic_percent": {"Ge": 41.0, "Te": 59.0}, "method": "One cell of this glass, which learned potentials quenched from the melt and DFT then relaxed. One cell's values scatter about the glass's. The melts were cooled under a load, which was chosen to bring six trial glasses near their measured densities. So fast a quench leaves more disorder than a real glass has, and the composition may really crystallise or unmix. VASP then calculated the cells in r²SCAN+rVV10 at one k-point, without spin. A learned potential proposes how the ions follow a strain or a field, and directions in which it slides are pinned. That can leave one cell's modulus a fifth too high. The moduli are Voigt's averages, an upper bound. Neighbours are counted within 0.4 Å of the sum of their covalent radii but not across four-membered rings, and their means are over the atoms. The mean bond length averages each kind of bond's median. The formation energy is from the elements' crystals and molecules, with no correction. The electrons' responses are plain r²SCAN's. The spectrum is of independent electrons on a finer mesh, with the empty bands raised by HSE06's shift. Tauc's line is fitted where α is 100,000 to 400,000 per cm. The index is at 1550 nm, from that spectrum alone. The index leaves out the defects' absorption, below the Tauc gap or under 0.25 eV in r²SCAN. A nearly gapless cell's index can be a fifth from the others'.", "check_against_measurements": {"summary": "Against measurements on chalcogenide films and glasses, this method's mean error, and its root-mean-square error in a change, were: density 3% low and 4% (32 cases, and 1 with no value); Young's modulus 14% low and 20% (32 cases); index 7% high and 11% (18 cases); dielectric constant κ 4% high and 24% (8 cases, and 2 with no value); Tauc gap 22% low and 29% (27 cases). Over amorphous materials of all sorts, they were 1% high and 2% for 50 bond lengths, and 1% high and 13% for 53 coordination numbers. Between like materials the Tauc gap did no better than predicting no change. There were too few cases to judge dielectric constant κ. No formation energy or thermal conductivity was compared.", "properties": {"density": {"bar": "met", "least_change_taken_as_resolved": "10%"}, "Young's modulus": {"bar": "missed, with an error in a change of 20%, against a bar of 13% and 44% for predicting no change", "least_change_taken_as_resolved": "22%"}, "refractive index": {"bar": "missed, with an error in a change of 11%, against a bar of 3.5% and 22% for predicting no change", "least_change_taken_as_resolved": "13%"}, "mean bond length": {"bar": "missed, with an error in a change of 2.7% among films, against a bar of 2% and 22% for predicting no change", "least_change_taken_as_resolved": "4%"}, "mean coordination number": {"bar": "missed, with an error in a change of 13% (15% among films), against a bar of 10% and 69% for predicting no change", "least_change_taken_as_resolved": "17%"}}, "failed": {"Tauc gap, between like materials": "an error in a change of 29%, against a bar of 9% and 24% for predicting no change"}}, "atoms_in_the_cell": {"Ge": 41, "Te": 59}, "density_g_per_cm3": 5.333, "youngs_modulus_gpa": 24.022, "mean_coordination": 2.78, "mean_bond_length_angstrom": 2.655, "formation_energy_ev_per_atom": 0.051, "refractive_index": 4.411, "tauc_gap_ev": 0.381, "bulk_modulus_gpa": 20.683, "shear_modulus_gpa": 9.194, "hse06_gap_between_levels_at_gamma_ev": 0.561, "failures": ["It gave no response to a field. Its ε∞ was very uneven or far too large, as a level in the gap can make it, and is left out."], "structure_from_the_learned_potential": {"cubic_cell_side_angstrom": 14.841, "positions_angstrom": {"Ge": [[4.074, 7.124, 6.794], [4.224, 2.434, 9.731], [8.923, 4.178, 12.376], [7.594, 9.003, 6.906], [12.362, 2.81, 5.9], [12.381, 8.14, 10.939], [14.12, 1.077, 6.257], [12.238, 6.215, 12.587], [4.329, 0.313, 1.686], [2.064, 11.642, 2.363], [4.436, 9.245, 0.702], [13.501, 13.421, 11.58], [4.036, 2.601, 0.836], [8.195, 8.726, 13.869], [8.072, 0.564, 9.665], [0.849, 6.486, 9.568], [6.822, 5.859, 0.569], [0.014, 0.873, 8.64], [6.191, 0.878, 12.55], [5.837, 12.611, 8.033], [2.64, 14.44, 4.94], [7.899, 1.452, 0.846], [0.806, 10.784, 10.596], [2.348, 5.706, 1.414], [14.112, 6.0, 3.698], [9.551, 0.269, 6.342], [3.8, 9.185, 8.078], [7.261, 5.601, 5.272], [2.293, 3.67, 6.778], [10.394, 7.757, 1.639], [11.638, 7.018, 6.879], [5.266, 5.445, 8.122], [10.55, 14.785, 9.817], [14.71, 8.226, 0.725], [1.165, 8.095, 13.344], [11.903, 9.398, 2.98], [9.743, 4.404, 3.24], [10.823, 13.999, 13.807], [1.414, 13.691, 8.974], [10.968, 13.221, 2.852], [4.947, 10.479, 4.839]], "Te": [[2.804, 10.835, 6.303], [6.221, 14.145, 0.193], [5.082, 0.462, 4.161], [7.164, 11.524, 5.676], [10.788, 11.223, 4.475], [3.495, 14.579, 7.682], [9.93, 8.925, 10.39], [9.658, 6.659, 4.589], [4.21, 5.165, 10.454], [0.37, 4.104, 0.999], [14.79, 11.61, 8.269], [4.015, 4.3, 2.812], [1.469, 7.718, 2.808], [1.427, 3.025, 9.209], [7.6, 10.906, 12.68], [12.06, 3.2, 3.319], [10.743, 12.688, 11.51], [3.483, 6.684, 14.155], [2.466, 8.688, 10.362], [6.171, 3.138, 14.322], [7.199, 2.897, 10.441], [10.905, 4.723, 10.746], [7.085, 0.334, 7.22], [7.214, 6.55, 12.758], [6.669, 13.503, 10.703], [9.81, 12.354, 0.702], [9.409, 1.299, 13.4], [13.483, 4.767, 7.065], [4.793, 11.56, 2.499], [4.866, 3.336, 6.616], [7.28, 8.619, 1.454], [7.679, 3.151, 4.129], [6.102, 9.711, 9.147], [2.103, 12.941, 11.405], [13.733, 10.095, 12.237], [13.722, 10.513, 1.44], [3.542, 1.035, 11.977], [13.947, 13.516, 5.295], [0.082, 5.746, 12.098], [13.271, 8.297, 5.011], [13.329, 14.498, 14.11], [7.798, 5.833, 7.899], [2.011, 10.745, 14.626], [12.8, 6.392, 1.282], [10.868, 13.318, 7.672], [9.279, 0.159, 3.763], [2.064, 2.783, 13.978], [10.222, 2.597, 7.3], [5.372, 7.818, 4.628], [13.653, 8.158, 8.67], [4.835, 10.688, 13.318], [10.187, 9.625, 7.744], [1.266, 2.12, 4.87], [10.764, 8.806, 13.987], [13.004, 1.16, 10.446], [9.451, 4.967, 0.688], [1.732, 6.177, 6.236], [13.461, 14.11, 2.617], [1.893, 14.263, 1.61]]}}, "structure_relaxed_by_dft": {"cubic_cell_side_angstrom": 14.845, "positions_angstrom": {"Ge": [[4.054, 7.098, 6.924], [4.146, 2.225, 9.688], [9.042, 4.224, 12.21], [7.51, 9.002, 7.005], [12.345, 2.821, 5.853], [12.207, 8.233, 10.983], [14.064, 1.063, 6.216], [12.04, 6.165, 12.442], [4.466, 0.371, 1.743], [2.099, 11.655, 2.428], [4.377, 9.287, 0.695], [13.404, 13.202, 11.492], [4.098, 2.613, 0.803], [8.178, 8.71, 13.89], [8.2, 0.667, 9.61], [0.825, 6.459, 9.655], [6.845, 5.874, 0.613], [14.744, 0.826, 8.608], [6.448, 0.874, 12.615], [5.92, 12.697, 8.022], [2.562, 14.431, 4.802], [7.906, 1.702, 1.005], [0.718, 10.727, 10.607], [2.247, 5.673, 1.26], [14.175, 5.995, 3.689], [9.612, 0.303, 6.227], [3.768, 9.203, 8.173], [7.392, 5.709, 5.42], [2.257, 3.646, 6.79], [10.403, 7.771, 1.685], [11.765, 6.881, 6.966], [5.189, 5.349, 8.212], [10.64, 14.808, 9.751], [14.664, 8.287, 0.685], [1.055, 8.001, 13.239], [11.93, 9.379, 3.034], [9.724, 4.54, 3.192], [10.922, 14.035, 13.871], [1.308, 13.634, 8.915], [11.034, 13.21, 2.806], [5.007, 10.387, 4.813]], "Te": [[2.815, 10.711, 6.204], [6.429, 14.208, 0.333], [5.045, 0.514, 4.251], [7.236, 11.398, 5.635], [10.931, 11.306, 4.527], [3.412, 14.5, 7.688], [9.827, 9.165, 10.345], [9.644, 6.802, 4.592], [4.131, 4.992, 10.527], [0.339, 3.977, 0.91], [14.813, 11.451, 8.206], [3.965, 4.384, 2.707], [1.454, 7.678, 2.723], [1.408, 2.915, 9.274], [7.554, 10.897, 12.744], [11.963, 3.19, 3.275], [10.573, 12.798, 11.523], [3.339, 6.691, 13.988], [2.428, 8.671, 10.535], [6.215, 3.202, 14.214], [7.212, 2.92, 10.492], [10.779, 4.916, 10.355], [7.168, 0.394, 7.193], [7.158, 6.562, 12.777], [6.964, 13.443, 10.579], [9.859, 12.304, 0.677], [9.971, 1.599, 14.028], [13.612, 4.649, 7.086], [4.832, 11.515, 2.481], [4.843, 3.319, 6.593], [7.313, 8.611, 1.497], [7.492, 3.449, 3.978], [6.095, 9.768, 9.264], [1.882, 12.958, 11.415], [13.59, 10.229, 12.261], [13.744, 10.573, 1.52], [3.8, 0.877, 12.018], [13.98, 13.507, 5.227], [14.724, 5.658, 12.111], [13.327, 8.25, 5.052], [13.511, 14.139, 14.021], [7.75, 5.872, 8.037], [1.963, 10.756, 14.693], [12.813, 6.428, 1.313], [10.975, 13.378, 7.605], [9.242, 0.057, 3.672], [2.079, 2.626, 13.983], [10.155, 2.671, 7.187], [5.429, 7.614, 4.719], [13.611, 8.104, 8.771], [4.769, 10.965, 13.486], [10.12, 9.514, 7.613], [1.235, 2.141, 4.849], [10.746, 8.838, 14.05], [12.857, 1.287, 10.399], [9.482, 4.973, 0.636], [1.72, 6.17, 6.261], [13.51, 14.214, 2.594], [2.029, 14.29, 1.706]]}}, "run_times": ["melt and quench on a learned NEP in LAMMPS, and an anneal on PET-MAD-S 1.6, 6 runs (100 atoms): 1,029 to 1,489 s each on 4 vCPUs (AMD EPYC).", "r²SCAN+rVV10 relaxation in VASP, 5 runs (100 atoms): 427 to 947 s each on 16 vCPUs (AMD EPYC).", "r²SCAN response to a field in VASP, 2 runs (100 atoms): 2,420 to 4,039 s each on 16 vCPUs (AMD EPYC, Intel Xeon).", "r²SCAN+rVV10 force constants in VASP, 2 runs (100 atoms): 514 to 825 s each on 16 vCPUs (AMD EPYC).", "r²SCAN+rVV10 elastic constants in VASP, 5 runs (100 atoms): 837 to 1,385 s each on 16 vCPUs (AMD EPYC, Intel Xeon).", "HSE06 levels in VASP, 3 runs (100 atoms): 156 to 191 s each on 16 vCPUs (AMD EPYC, Intel Xeon).", "r²SCAN optical spectrum in VASP, 3 runs (100 atoms): 464 to 550 s each on 16 vCPUs (AMD EPYC, Intel Xeon).", "r²SCAN response to a field in VASP, with no result: 56 s on 16 vCPUs (Intel Xeon)."]}